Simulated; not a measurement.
{"formula": "Mg3Ag2Ga3", "space_group": "Cmcm", "property": "Bader charges", "method": {"name": "r²SCAN, with Bader's analysis of the density", "program": "our DFT code", "known_error": "In our tests on over 100 crystals, our DFT code's and VASP's mean charges of an element differed by 0.01 e in the median, and by about 0.3 e at most, in perchlorates, where our DFT code's match a calculation with all the electrons."}, "notes": ["Sites are numbered by element in the order of the structure's list, and are given only where an element's atoms differ by 0.05 e or more.", "A Bader charge is not an oxidation state: in a salt it's usually smaller, and in an alloy it also counts how the atoms share the space.", "Our own script averages the atoms' charges, and gives any maximum of the density on a bond between two like atoms of a non-metal or metalloid to those atoms.", "Electrons between the atoms, as in an electride, count as an atom's unless the density has a maximum there."], "structure": {"cell": {"a": 4.357, "b": 10.018, "c": 13.858}, "sites": [["Mg", "4c", 0, 0.164, 0.25], ["Mg", "8f", 0, 0.4232, 0.1127], ["Ag", "8f", 0, 0.2838, 0.605], ["Ga", "4c", 0, 0.8832, 0.25], ["Ga", "8f", 0, 0.1073, 0.0464]], "relaxed_in": "r²SCAN", "starting_structure": "a calculated one from the Alexandria database"}, "values": {"mean_charges_e": {"Mg": 1.56, "Ag": -1.14, "Ga": -0.8}, "charges_of_unlike_sites_e": {"Ga1": -1.37, "Ga2": -0.51}, "mean_basin_volumes_Å3": {"Mg": 7.1, "Ag": 27.0, "Ga": 25.3}}, "ground_state": {"method": "r²SCAN", "program": "our DFT code", "energy_above_hull_meV_per_atom": 53, "magnetic_order": "none"}, "run_times": {"this_property": ["Our DFT code, r²SCAN single point with Bader charges (16 atoms, 324 k-points): 29 s on 16 vCPUs (Intel Xeon)."]}}